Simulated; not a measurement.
{"formula": "Ba3Lu2O5Se", "space_group": "P4/mmm", "property": "band gap", "method": {"name": "HSE06, without phonons or spin–orbit coupling, but for the values that name the coupling", "program": "dft", "known_error": "In our tests on 150 semiconductors to which it gave 1 to 4 eV, HSE06 missed the measured gap by 0.3 eV on average, and was up to about 1 eV too narrow in ionic ones."}, "notes": ["The change that spin–orbit coupling makes to the gap is from HSE06 made self-consistent with it.", "In our tests on 16 gaps under 4 eV, HSE06 with the coupling was 0.2 eV narrower than measured on average, and it can be 1 eV narrower in an ionic crystal."], "structure": {"cell": {"a": 4.326, "c": 11.508}, "sites": [["Ba", "1a", 0, 0, 0], ["Ba", "2g", 0, 0, 0.3451], ["Lu", "2h", 0.5, 0.5, 0.1802], ["O", "1c", 0.5, 0.5, 0], ["O", "4i", 0, 0.5, 0.2031], ["Se", "1d", 0.5, 0.5, 0.5]], "relaxed_in": "r²SCAN", "starting_structure": "a calculated one, made by putting other elements into a structure from the Materials Project or the Crystallography Open Database and relaxing it with the learned potential PET-OMat"}, "values": {"band_gap_eV": 3.66, "gap_type": "direct", "valence_top_at": "Γ", "conduction_bottom_at": "Γ", "least_direct_gap_eV": 3.66, "band_gap_with_spin_orbit_eV": 3.52, "least_direct_gap_with_spin_orbit_eV": 3.52}, "ground_state": {"method": "r²SCAN", "program": "dft", "energy_above_hull_meV_per_atom": 0, "band_gap_eV": 3.08, "magnetic_order": "none"}, "run_times": {"this_property": ["HSE06 single point with band energies (11 atoms, 36 k-points, bands at 2 k-points): 10 s on 16 vCPUs (AMD EPYC).", "r²SCAN+SOC single point with band energies (11 atoms, 32 k-points, with a search for the band edges over many further k-points): 12 s on 16 vCPUs (Intel Xeon).", "HSE06+SOC single point (11 atoms, 36 k-points): 94 s on 16 vCPUs (Intel Xeon).", "Together these used 31 vCPU-minutes."]}}